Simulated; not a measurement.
{"formula": "CrMo2S4", "space_group": "C2/c", "property": "magnetic ground state among collinear orders", "method": {"name": "r²SCAN", "program": "dft", "known_error": "On metals of V to Ni other than oxides and halides in our tests, it told rightly whether a magnet has a net moment or is an antiferromagnet in 82 of 96, made strong magnets' net moments 14% too large on average, and gave moments to 13 of 22 that have no magnetic order. Its competing phases and elements may have used one too. Put on one zero, their energies agreed within 0.13 meV per atom in nine of ten, but about one magnetic run in fifty ended in another state."}, "notes": ["The moments are spins alone, and a site's is that within a sphere whose radius is about 0.4 of its atom's shortest bond.", "A label such as Cr2 counts that element's sites, in the structure's order.", "A measured crystal that otherwise matches it is reported with a distortion to a lower symmetry, which the calculated one lacks.", "r²SCAN can give a metal moments that are too large, or that the real one lacks, and can choose the wrong order."], "caution": "Some of these results are doubtful; see the notes after them.", "structure": {"cell": {"a": 11.921, "b": 6.555, "c": 13.018, "beta": 113.76}, "sites": [["Cr", "4e", 0, 0.1235, 0.25], ["Cr", "4e", 0, 0.6318, 0.25], ["Mo", "8f", 0.1532, 0.1491, 0.5064], ["Mo", "8f", 0.1604, 0.3983, 0.0077], ["S", "8f", 0.0039, 0.1302, 0.606], ["S", "8f", 0.0111, 0.3824, 0.1133], ["S", "8f", 0.2167, 0.1279, 0.3545], ["S", "8f", 0.2338, 0.3777, 0.8655]], "relaxed_in": "r²SCAN", "starting_structure": "a measured one from the Crystallography Open Database"}, "values": {"magnetic_order": "antiferromagnetic", "kind_of_order_is_decided_in_this_method": true, "net_moment_μB_per_formula_unit": 0.0, "site_moments_μB": {"Cr2": [3.22, -3.22], "Cr1": [3.12, -3.12], "Mo1": [0.21, -0.21], "Mo2": [0.12, -0.12], "S2": [0.04, -0.04]}, "list_of_orders": [{"order": "the ground state's order (spins opposed in all of the Cr1–Cr2 pairs at 3.28 Å, none at 3.30 Å, half at 5.96 Å, half at 6.71 Å and all of the Cr2–Cr2 pairs at 7.03 Å)", "energy_meV_per_magnetic_atom": -1.9}, {"order": "spins opposed in none of the Cr1–Cr2 pairs at 3.28 Å, none at 3.30 Å, all at 5.96 Å, none at 6.71 Å and all of the Cr2–Cr2 pairs at 7.03 Å", "energy_meV_per_magnetic_atom": -1.6}, {"order": "parallel spins", "energy_meV_per_magnetic_atom": 0}]}, "ground_state": {"method": "r²SCAN", "program": "dft", "energy_above_hull_meV_per_atom": 15}, "notes_on_the_results": {"notes": ["By their coarse meshes of k-points, the list's energies can be several meV off.", "The crystal's relaxation began in space group Cc with 28 atoms in the primitive cell, and ended within 0.03 Å of the higher symmetry of space group C2/c.", "Spins are opposed in all of the Cr1–Cr2 pairs at 3.22 Å and in none at 3.33 Å.", "This is the lowest state found from 23 collinear starts. The list's distances and energies, per Cr, are from rougher runs with fewer k-points, on the structure relaxed from parallel spins. With the two compared states relaxed and with the full k-points, this state lies 7.9 meV per Cr below parallel spins. The list leaves out further states, from +0.1 up.", "The ground state's bands, in r²SCAN, touch or overlap only slightly, and that functional can close a real gap."]}}